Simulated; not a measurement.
{"formula": "Ca5Bi3O", "space_group": "I4/mcm", "property": "band gap", "method": {"name": "HSE06, without phonons or spin–orbit coupling, but for the values that name the coupling", "program": "dft", "known_error": "In our tests HSE06 closed several narrow gaps, of up to 0.3 eV, and an optical one of 0.75 eV. A zero can also be false where the real crystal has a lower symmetry."}, "notes": ["The calculation keeps the crystal's symmetry, so it could miss a gap that needs orbitals or charges to order, or atoms to pair."], "values": {"band_gap_eV": 0.0, "band_gap_with_spin_orbit_eV": 0.0}, "structure": {"cell": {"a": 8.345, "c": 14.527}, "sites": [["Ca", "4c", 0, 0, 0], ["Ca", "16l", 0.1451, 0.6451, 0.154], ["Bi", "4a", 0, 0, 0.25], ["Bi", "8h", 0.3509, 0.8509, 0], ["O", "4b", 0, 0.5, 0.25]], "relaxed_in": "r²SCAN+rVV10", "starting_structure": "a calculated one from the Alexandria database"}, "ground_state": {"method": "r²SCAN+rVV10", "program": "dft", "energy_above_hull_meV_per_atom": 19, "band_gap_eV": 0.0, "band_gap_with_spin_orbit_eV": 0.0, "magnetic_order": "none"}, "notes_on_the_results": {"notes": ["When HSE06 is made self-consistent with spin–orbit coupling, there is still no gap."]}, "run_times": {"this_property": ["HSE06 single point with band energies (18 atoms, 32 k-points, bands at 3 k-points): 2.0 min on 16 vCPUs (AMD EPYC).", "r²SCAN+SOC single point with band energies (18 atoms, 75 k-points, with a search for the band edges over many further k-points): 39 s on 16 vCPUs (Intel Xeon).", "HSE06+SOC single point with band energies (18 atoms, 32 k-points, bands at 1 k-point): 30 min on 16 vCPUs (AMD EPYC).", "r²SCAN single point, 2 runs (18 atoms): 12 s (16 k-points) and 56 s (200 k-points) on 4 vCPUs (Intel Xeon).", "r²SCAN single point with band energies (18 atoms, 5×5×5 k-mesh, bands at 61 k-points): 35 s on 4 vCPUs (Intel Xeon 6975P-C).", "Together these used 8.8 vCPU-hours."]}}